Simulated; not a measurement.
{"formula": "LaAuGa", "space_group": "Pnma", "property": "relaxed structure and formation energy", "method": {"name": "r²SCAN", "program": "our DFT code", "known_error": "On alloys and other crystals with few anions or none in our tests, it missed measured formation enthalpies by 0.05 eV per atom and volumes by 1.5% on average. Its competing phases and elements may have used any of our builds. Put on one zero, their energies agreed within 0.13 meV per atom in nine of ten, but about one magnetic run in fifty ended in another state."}, "notes": ["The values with spin–orbit coupling rest on a further run, with no atom moved. All the others leave it out. In our tests on six compounds, our DFT code and VASP differed by 0.01 eV per atom on average in the coupling's effect on the formation energy.", "The hull is built from a list of measured and predicted phases of these elements, in the same method. Most of those were relaxed by a learned potential and then loosely by DFT, which in a few left the potential's cell as it was.", "In our tests the cohesive energies of 22 transition metals missed by 0.4 eV per atom on average, and a compound carries its elements' errors in proportion.", "The states at the Fermi level are averaged over about 0.1 eV.", "The formation energy is relative to double hcp La, fcc Au and α-Ga."], "structure": {"cell": {"a": 7.648, "b": 4.628, "c": 7.905}, "sites": [["La", "4c", 0.0038, 0.25, 0.2179], ["Au", "4c", 0.2866, 0.25, 0.9167], ["Ga", "4c", 0.1958, 0.25, 0.5838]], "relaxed_in": "r²SCAN", "before_relaxation": {"source": "a calculated one from the Alexandria database", "space_group": "Pnma", "cell": {"a": 7.624, "b": 4.689, "c": 7.943}, "sites": [["La", "4c", 0.0045, 0.25, 0.2141], ["Au", "4c", 0.2902, 0.25, 0.9157], ["Ga", "4c", 0.1915, 0.25, 0.584]]}}, "values": {"formation_energy_eV_per_atom": -0.862, "energy_above_hull_meV_per_atom": 43, "cohesive_energy_eV_per_atom": 4.26, "band_gap_eV": 0.0, "states_at_fermi_level_per_eV_per_atom": 0.84, "unenhanced_sommerfeld_coefficient_mJ_per_K2_per_mol_of_atoms": 1.97, "density_g_per_cm3": 9.63, "volume_Å3_per_atom": 23.32, "magnetic_order": "none", "formation_energy_with_spin_orbit_eV_per_atom": -0.888, "band_gap_with_spin_orbit_eV": 0.0, "states_at_fermi_level_with_spin_orbit_per_eV_per_atom": 0.78, "dimensions_of_bonding": 3, "is_polar": false, "nearest_neighbours_Å": {"Au–Ga": 2.67, "La–Ga": 3.18}, "neighbours": {"La": "6 Ga at 3.18 to 3.43 Å, 6 Au (3 at 3.22, 1 at 3.33 and 2 at 3.38 Å) and 2 La at 3.86 Å", "Au": "4 Ga (2 at 2.67, 1 at 2.72 and 1 at 3.13 Å) and 6 La (3 at 3.22, 1 at 3.33 and 2 at 3.38 Å)", "Ga": "4 Au (2 at 2.67, 1 at 2.72 and 1 at 3.13 Å) and 6 La at 3.18 to 3.43 Å"}, "lowest_mixture_of_other_formulas": [{"formula": "La2Au3Ga", "space_group": "Pmm2", "share_of_atoms": 0.667, "formation_energy_eV_per_atom": -0.895, "structure_is_from": "Alexandria"}, {"formula": "LaGa2", "space_group": "P6/mmm", "share_of_atoms": 0.333, "formation_energy_eV_per_atom": -0.819, "structure_is_from": "the Materials Project"}], "energy_above_that_mixture_meV_per_atom": 8}, "notes_on_the_results": {"notes": ["DFT reaches this structure both by itself and after a learned potential has taken the relaxation's first steps. No distortion of lower symmetry was looked for, except any that an order of spins or orbitals brings, so the crystal may be unstable against one.", "The crystal lies 43 meV per atom above another structure of this formula, one from Alexandria in space group Imm2. That structure has a formation energy of −0.905 eV per atom and 23.2 Å³ per atom, and is listed with 6 atoms in its primitive cell. On its own mesh of k-points, that structure's gap is zero in r²SCAN.", "No lower state came from starting with parallel or opposed spins."]}, "run_times": {"relaxation_and_ground_state": ["The learned potential PET-MAD, first guess at the structure, which DFT may not use (12 atoms): 13 s on 4 vCPUs (Intel Xeon).", "Our DFT code, r²SCAN single point, 8 runs (12 atoms): from 22 s (128 k-points, light settings) to 79 s (128 k-points, spin-polarised, light settings) on 4 vCPUs (Intel Xeon), summing to 6.6 min.", "Our DFT code, r²SCAN single point, 4 runs: from 9 s (12 atoms, 128 k-points, spin-polarised, light settings) to 38 s (24 atoms, 64 k-points, spin-polarised, light settings) on 16 vCPUs, summing to 87 s.", "Our DFT code, r²SCAN relaxation, 4 runs (12 atoms): from 17 s (144 k-points, 6 steps) to 92 s (128 k-points, spin-polarised, 10 steps) on 16 vCPUs (Intel Xeon), summing to 3.6 min.", "Our DFT code, r²SCAN relaxation (12 atoms, 54 k-points, 4 steps): 18 s on 4 vCPUs (Intel Xeon).", "Our DFT code, r²SCAN single point with band energies (12 atoms, 160 k-points, bands at 141 k-points): 10 s on 16 vCPUs (AMD EPYC).", "Our DFT code, r²SCAN single point with density of states (12 atoms, 72 k-points, 576-point k-mesh for the density of states): 19 s on 16 vCPUs (Intel Xeon).", "Our DFT code, r²SCAN+SOC single point with density of states (12 atoms, 72 k-points, 576-point k-mesh for the density of states): 49 s on 16 vCPUs (Intel Xeon).", "Together these used 2.2 vCPU-hours."]}}